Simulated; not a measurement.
{"material": "amorphous C₅₃H₄₇ at 1.715 g/cm³", "nominal_atomic_percent": {"C": 53.0, "H": 47.0}, "how_its_cells_were_made": "Learned potentials (NEPs) cooled 6 melts of about 149 atoms (starting temperature 4000 K) at 8.8 to 35 K/ps, at the stated density. Of several coolings of each, the amorphous one of lowest energy was annealed by the learned potential PET-MAD. The amorphous ones were 6 from NEP89. VASP, in r²SCAN+rVV10 without spin, then relaxed each glass's atoms at 0 K. Springs hindered gas molecules from forming while it was hot. The density is an input. So fast a quench leaves far more dangling bonds than a real film has, and the composition may really crystallise or unmix.", "remarks": ["Some of these results are doubtful; see the notes after them."], "cell": "Number 1 of 6. One cell's values scatter about the glass's.", "atoms_in_the_cell": {"C": 79, "H": 70}, "structure": {"method": "A learned potential's quench, last relaxed in r²SCAN+rVV10 by our DFT code.", "cubic_cell_side_angstrom": 9.957, "positions_angstrom": {"C": [[4.44, 0.4, 4.3], [0.02, 3.79, 2.41], [8.2, 9.5, 7.71], [5.73, 3.94, 6.88], [3.46, 2.45, 0.27], [8.03, 6.46, 4.23], [4.65, 0.53, 6.9], [1.13, 2.28, 0.91], [1.05, 9.75, 9.45], [9.83, 6.46, 7.94], [1.29, 4.98, 6.65], [2.73, 6.74, 0.97], [9.84, 0.66, 9.47], [6.09, 2.66, 0.55], [3.18, 1.26, 4.25], [8.81, 3.4, 1.77], [2.13, 4.97, 9.52], [2.3, 0.33, 9.93], [1.24, 3.39, 1.81], [2.22, 6.14, 8.6], [0.21, 4.51, 6.03], [5.78, 4.97, 1.83], [9.5, 6.54, 1.3], [8.8, 4.61, 6.6], [8.54, 0.56, 8.77], [2.37, 8.57, 2.81], [2.57, 4.2, 1.89], [2.5, 4.37, 6.03], [9.79, 4.56, 3.7], [2.29, 1.63, 0.45], [2.62, 2.84, 6.32], [0.08, 8.84, 6.14], [7.57, 1.49, 8.89], [2.79, 4.76, 3.33], [1.1, 5.87, 7.71], [0.06, 7.85, 8.33], [7.38, 6.28, 8.07], [3.14, 2.67, 4.89], [4.85, 0.63, 1.83], [7.51, 2.65, 9.82], [3.45, 8.3, 8.95], [6.03, 1.66, 1.7], [4.76, 7.53, 8.63], [2.2, 3.94, 4.55], [3.56, 9.49, 9.86], [5.07, 9.91, 3.15], [0.59, 3.79, 4.78], [9.39, 8.75, 7.31], [7.15, 7.1, 9.19], [1.04, 8.32, 9.13], [9.87, 1.81, 0.37], [2.27, 7.41, 9.48], [7.74, 2.77, 5.14], [2.56, 6.23, 3.39], [5.78, 8.64, 0.63], [4.76, 9.69, 5.62], [9.6, 8.03, 1.49], [0.38, 2.31, 5.12], [8.9, 1.84, 5.43], [3.85, 3.36, 1.4], [8.32, 4.96, 4.14], [5.76, 7.71, 3.91], [1.28, 2.1, 6.38], [5.93, 8.78, 3.03], [4.69, 9.58, 0.71], [2.48, 7.14, 2.4], [8.74, 2.6, 0.68], [6.76, 8.66, 1.78], [9.59, 9.44, 4.84], [2.43, 5.27, 0.82], [7.81, 4.28, 5.44], [5.93, 7.74, 9.53], [6.43, 4.7, 5.8], [8.61, 5.87, 7.52], [5.2, 3.96, 0.88], [1.38, 8.16, 5.9], [5.87, 5.79, 5.25], [6.55, 6.68, 4.38], [8.55, 0.56, 4.69]], "H": [[9.3, 8.59, 4.22], [7.56, 3.59, 9.23], [4.1, 8.81, 5.76], [0.66, 8.36, 1.38], [4.14, 3.1, 4.79], [7.74, 0.05, 6.87], [2.6, 6.63, 4.4], [3.62, 0.71, 7.2], [0.29, 6.05, 1.9], [7.55, 0.22, 4.96], [3.45, 4.87, 6.18], [6.96, 1.11, 1.72], [0.76, 1.74, 4.27], [3.91, 1.14, 1.91], [4.23, 1.78, 9.93], [1.22, 7.34, 5.19], [8.53, 6.88, 5.11], [5.1, 5.81, 1.98], [0.72, 2.42, 7.27], [4.77, 7.68, 4.35], [8.71, 3.77, 7.31], [7.52, 9.43, 1.68], [2.6, 9.25, 2.01], [5.01, 4.46, 9.88], [6.89, 2.33, 5.66], [9.7, 6.24, 0.27], [6.44, 3.51, 7.59], [3.31, 3.09, 9.34], [5.57, 2.24, 9.65], [6.5, 5.93, 7.58], [7.44, 8.83, 8.11], [8.01, 7.37, 9.79], [4.58, 6.46, 8.66], [5.04, 4.57, 7.45], [0.53, 9.82, 4.36], [0.38, 5.51, 3.66], [3.82, 6.87, 0.9], [5.93, 4.53, 2.82], [7.88, 3.83, 2.07], [3.13, 6.06, 8.0], [1.86, 7.77, 6.78], [2.81, 1.33, 3.23], [8.88, 1.64, 6.51], [5.12, 9.93, 7.72], [5.05, 7.73, 7.59], [5.17, 1.48, 6.83], [9.27, 8.33, 2.48], [2.06, 8.85, 5.41], [2.42, 0.66, 4.77], [6.02, 2.21, 2.65], [6.72, 1.37, 8.23], [3.09, 8.67, 7.99], [1.46, 1.03, 6.54], [5.76, 9.27, 5.56], [9.02, 8.6, 0.78], [7.49, 2.68, 4.07], [1.75, 4.03, 9.15], [8.53, 6.13, 1.56], [3.06, 8.76, 3.62], [8.42, 6.98, 3.36], [4.85, 6.07, 5.52], [1.37, 8.8, 3.16], [4.1, 2.8, 2.3], [8.5, 0.8, 3.62], [5.14, 3.12, 6.48], [7.26, 7.7, 1.8], [3.24, 2.58, 7.17], [3.86, 4.65, 3.53], [7.63, 4.6, 3.39], [6.72, 5.38, 1.47]]}}, "density": {"method": "It's an input.", "g_per_cm3": 1.72}, "pressure": {"method": "The static pressure at that density, in r²SCAN+rVV10 by our DFT code.", "known_error": "It was within 1.5 GPa of VASP's in 19 films. It depends on the quench, and isn't a prediction of a deposited film's stress.", "gpa": 3.7}, "thermal_conductivity": {"method": "Calculated by the harmonic theory of Allen and Feldman, in r²SCAN+rVV10 without spin, by our plane-wave PAW DFT code. That relaxed the cell's atoms again at its volume, to 0.003 eV/Å, and found its force constants by perturbation theory, at 500 eV and the k-point (¼, ¼, ¼). They were interpolated to 4×4×4 wavevectors. The long-ranged forces of the Born charges are left out in this cell, where the filled and empty levels at that k-point, which may be a defect's, lie within 0.5 eV, and the levels there are smeared by 0.05 eV. A mode's diffusivity sums its couplings to the others by the heat flux, and we gave that sum's delta function a Gaussian's standard deviation of 2.5 meV, which is four spacings of the lower half of the modes. The modes have Bose–Einstein statistics, and the structure is frozen at every temperature. Anharmonicity, the long free paths of sound waves, any electrons' heat and a film's interfaces are left out.", "known_error": "It failed its check, and can read far too low. For 17 films of silicon nitride, silicon and carbon at room temperature, it gave a median 0.7 of the measured value, and 0.4 to 1.0 for eight in ten. It told them apart no better than one constant does. Hydrogenated silicon came out at a third of the measured value, and a bulk diamond-like carbon at under a tenth. Three carbon films read 0.8 to 1.5 at room temperature, and 0.4 to 0.9 at 100 K.", "at_300_k_w_per_m_k": 0.914, "along_x_y_and_z_at_300_k_w_per_m_k": [0.932, 1.02, 0.784], "by_temperature_w_per_m_k": {"100 K": 0.324, "150 K": 0.506, "200 K": 0.666, "250 K": 0.801, "300 K": 0.914, "400 K": 1.09, "500 K": 1.2, "600 K": 1.28}}, "notes_on_the_results": {"remarks": ["The cells together hold free molecules, which a real film might lose: 1 C2H6."]}, "run_times": ["r²SCAN+rVV10 relaxation, perturbation theory and Allen–Feldman sums in our DFT code (149 atoms): 772 s on 16 vCPUs (AMD EPYC)."]}